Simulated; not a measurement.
{"what": "Modifying a surface, as before an etch: added HF, on 4H-SiC(0001), with one H on each top Si atom", "coverage": "1 HF molecule in the cell, which is 1.0 per nm², or 1/12 for each (1×1) cell of the unreconstructed face", "series": "The coverage changes, through 1, 2, 3, 4 and 6 in the cell.", "method": "Plane-wave PAW DFT in our DFT code, with a smooth cutoff centred on 570 eV, a Γ-centred 3×3 mesh, a dipole correction, and Gaussian smearing of 0.02 eV, extrapolated to zero. Slabs and gases were relaxed in r²SCAN+rVV10. RPBE, rev-vdW-DF2 and HSE06 are single points on the r²SCAN+rVV10 structures and lattice, and of those only rev-vdW-DF2 has dispersion. The cell keeps the untreated lattice, so a modified layer can be strained. Energies have no zero-point, thermal or spin–orbit terms, and none is a barrier. Each slab's energy had a search for lower electronic states, spin-polarised ones included (a lighter one in HSE06). Each gas is the lowest of a few shapes, in each functional's own lowest spin, which needn't be the measured ground state.", "starting_surface": "C₄₈H₂₄Si₄₈, over 98.3 Å². The slab was cut from the bulk crystal, with 4 bilayers and an H-capped back. The lowest bilayer and its H are held. It ends on a hexagonally stacked bilayer, which is one of this polytype's two sorts of terrace.", "search": "Basin hopping with short anneals, on the learned potentials PET-MAD-XS and PET-MAD-S (1.6), which have no spin, tried 4,831 structures, with the added atoms on the surface, in its bonds and beneath it. The lowest structures at a neighbouring coverage (after a further search) and with other added elements were also tried here, first on a learned potential. The surface's own atoms could move, but none was added or lost. A structure didn't count if a molecule had come off (but for a hydride that hydrogen bonds hold), if two like added atoms had bonded, if one lay among the held atoms, or if it stood over 6 Å above the starting top. DFT calculated 7 of them and relaxed 4, with PET-MAD-S choosing the optimiser's steps. The lowest in this cell needn't be the real surface's form, nor one that it can reach.", "known_errors": "This kind's check against measurements passed for structures, and missed for energies and levels. In r²SCAN+rVV10, 25 bond lengths of adatoms on metals, Si and Ge were off by a mean 1.3% (0.03 Å), and the commonest site was right in all 30 layers, though for I on Ni(100) the lowest structure was a rebuilt one, and not the measured overlayer. It overbound H, O, Cl and I on metals by a mean 12% of the bond to the free atom (0.41 eV in 14 cases, against a mark of 8%), and by 28% in the four with a halogen. On those 14, rev-vdW-DF2 erred by 12% and RPBE by 5%. They take the lowest calculated coverage, which can be below the measured one. In r²SCAN+rVV10, eight changes of a work function, ionisation energy or electron affinity were off by a mean 38% (0.51 eV, against a mark of 25%), and 11 of 12 measured signs were right. The largest error was 87% (2.6 eV), for O on diamond, where the search found a rebuilt layer that the real surface needn't have. No binding energy was checked on a semiconductor. Against nine measured enthalpies of reactions among main-group gases, the bare electronic energies were off by a mean 2% (0.16 eV) in r²SCAN+rVV10, 8% in RPBE, 5% in rev-vdW-DF2 and 2% in HSE06. Against four of tungsten's fluorides, which also lack spin–orbit coupling, r²SCAN+rVV10 overbound by a mean 7% (0.9 eV). Removal energies haven't been checked against measurements, and aren't etch rates. They can jump by several eV between coverages, with how well the hole heals. Of about 1,600 whose remaining atoms another calculation also reached, a fifth were over 10% lower with the rest in its lowest known form. RPBE's removal energies can be far below the others'. In one test each on Si, TiN and HfO₂, relaxing the slabs in RPBE at its own volume raised them by 1, 5 and 19% (up to 0.65 eV), which closed under a fifth of that difference. A second search, twice as hard and from another seed, ended over 0.05 eV a cell above or below the first in 3 of 78 plain overlayers, and in 33 of 76 rebuilt layers. Those 33 differed by a median 3% of the mean reaction energy (0.04 eV), and four by over 10%. On the same structures and one k-point, VASP differed from our DFT code by a mean 0.7% in both 173 reaction energies (0.01 eV) and 100 removal energies (0.03 eV). Lower structures can still have been missed. A rebuilt layer's shift of levels depends on the structure that its search ended in, which all the methods share. In 76 such layers a second search moved it by a mean 22% (0.24 eV) in r²SCAN+rVV10, and by up to 2 eV, with a change of sign. It moved 78 plain overlayers' shifts by a mean 4%, and seven of those by 0.05 to 0.5 eV.", "lowest_structure_in_r²SCAN+rVV10": "Back bonds broken in the cell: 1. Added atoms that lie beneath a neighbour: 0. Atoms other than H, N, O, S and halogens that lie over 1.2 Å from the starting places that they best match: 1 C (up to 1.3 Å). Still whole: 0 of the 1 HF. A whole HF that only dispersion holds didn't count, and would probably be lower.", "reaction_energies_eV (negative is downhill)": [{"reaction": "HF(g) → HF(surface, split or whole)", "mean_from_the_starting_surface": {"r²SCAN+rVV10": -0.03, "RPBE": 0.29, "rev-vdW-DF2": 0.04, "HSE06": 0.24}, "methods_on_its_sign": "too near zero to tell"}], "taking_off_an_atom": {"about": "The energy to take one atom of the surface into the gas, alone or with ligands from within 5 Å. PET-MAD-S ranked up to 12 unlike atoms that have enough within that reach, mostly with only their own and the nearest others, and DFT relaxed what the easiest of those left behind. That had no further search, so each value is an upper bound on its reaction's energy in this cell. A lone atom was taken from a modified site. Bonds and moves are net changes, since a like atom can drop into the hole. Only these products were tried.", "from_this_surface": [{"leaves_as": "SiF(g)", "its_unpaired_electrons_in_r²SCAN+rVV10": 1, "energy_eV": {"r²SCAN+rVV10": 8.08, "RPBE": 6.83, "rev-vdW-DF2": 7.65, "HSE06": 7.76}, "methods_on_the_sign": "they agree", "bonds_cut": {"C–Si": 3, "Si–H": 1, "Si–F": 1}, "net_bonds_gained_by_the_rest": {"C–H": 1}, "its_ligands": "It had none of its 1 ligand, and took 1 from other atoms.", "atoms_tried": 3, "largest_move_of_the_rest_Å": 1.94, "with_the_rest_in_its_lowest_known_form": {"about": "Another calculation reached a lower structure of the remaining atoms, by taking SiCl off the surface with added HCl (1 in the cell). Getting there from this one may take several hops, which weren't calculated.", "energy_eV": {"r²SCAN+rVV10": 7.29, "RPBE": 6.08, "rev-vdW-DF2": 6.89, "HSE06": 6.86}}}], "from_the_starting_surface": [{"leaves_as": "SiH(g)", "its_unpaired_electrons_in_r²SCAN+rVV10": 1, "energy_eV": {"r²SCAN+rVV10": 8.94, "RPBE": 7.86, "rev-vdW-DF2": 8.6, "HSE06": 8.72}, "methods_on_the_sign": "they agree", "bonds_cut": {"C–Si": 3, "Si–H": 2}, "net_bonds_gained_by_the_rest": {"C–H": 1}, "its_ligands": "It had 1 of its 1 ligand, but by the net change it left 1 of those behind, and took 1 from other atoms.", "atoms_tried": 1, "largest_move_of_the_rest_Å": 1.93}]}, "the_modified_layer": {"about": "All in r²SCAN+rVV10, as means over each group. For the surface's own atoms, two numbers are the values before and after the modification. Bonds are judged by distance. A back bond joins two of the starting surface's atoms, other than H and terminal groups, and counts as broken once it's 25% longer or another atom has gone into it. ICOHP (more negative for a stronger covalent bond, and not a bond energy) and the bond order ICOBI come from our DFT code's own, still provisional projection, and compare only between bonds of the same elements. Bader's charges are left out where their basins are in doubt. Löwdin's depend on the projection, and show only trends. The starting surface already has atoms like the added ones, so which count as added, here and in the structure, goes only by matching their places, and differs from the net change. That also counts any contact that has only slipped across our limit for a bond, with hardly a move.", "added_atoms": [{"atoms": "1 F, bonded to 1 Si", "height_over_those_Å": 1.61, "Bader_charge_e": -0.88, "Löwdin_charge_e": -0.48, "F–Si": {"length_Å": 1.608, "ICOHP_eV": -8.56, "ICOBI": 0.64}}, {"atoms": "1 H, bonded to 1 Si", "height_over_those_Å": 1.45, "Bader_charge_e": -0.73, "Löwdin_charge_e": -0.14, "H–Si": {"length_Å": 1.446, "ICOHP_eV": -6.72, "ICOBI": 0.81}}], "net_change_in_the_count_of_H_atoms, by_their_bonds_to_atoms_other_than_H": {"H on C": 1}, "lowest_and_highest_added_atom_over_the_starting_top_Å": [-2.74, 0.1], "mean_distance_to_the_nearest_like_added_atom_Å": {"H": 10.65, "F": 10.65}, "the_surface's_atoms": [{"atoms": "1 Si, bonded to 1 F of the added atoms", "rise_Å": -0.02, "Bader_charge_e": [2.87, 3.04], "change_of_Löwdin_charge_e": 0.43, "back_bonds_an_atom": {"before": 3.0, "kept": 3.0}, "kept_back_bonds": {"to": "C", "length_Å": [1.879, 1.863], "ICOHP_eV": [-7.02, -7.45], "ICOBI": [0.842, 0.822]}}, {"atoms": "1 Si, bonded to 1 H of the added atoms", "rise_Å": -0.18, "Bader_charge_e": [2.89, 2.88], "change_of_Löwdin_charge_e": -0.13, "back_bonds_an_atom": {"before": 4.0, "kept": 3.0, "broken": 1.0}, "kept_back_bonds": {"to": "C", "length_Å": [1.885, 1.86], "ICOHP_eV": [-7.13, -7.27], "ICOBI": [0.825, 0.85]}}], "broken_back_bonds_in_the_cell": 1}, "levels_eV": {"about": "The edges are the highest filled and lowest empty levels on the mesh, from the vacuum over the top face. The whole slab's are often states of its untreated back, so the upper half's take only levels with a third or more of their weight above about the starting slab's middle, and can jump by 1 eV or more as a level crosses that share. They are a thin slab's, which may be surface states, and aren't the bulk's ionisation energy or electron affinity.", "edges": {"r²SCAN+rVV10": {"before": {"whole_slab": [-6.13, -3.29], "upper_half": [-6.39, -3.29]}, "after": {"whole_slab": [-6.24, -3.47], "upper_half": [-6.52, -3.47]}}, "HSE06": {"before": {"whole_slab": [-6.5, -3.08], "upper_half": [-6.76, -3.08]}, "after": {"whole_slab": [-6.63, -3.27], "upper_half": [-6.91, -3.27]}}}, "rise_of_the_vacuum_level_over_the_held_atoms'_potential": {"r²SCAN+rVV10": 0.1, "RPBE": 0.09, "rev-vdW-DF2": 0.1, "HSE06": 0.12}}, "other_structures": {"others_that_r²SCAN+rVV10_relaxed_to_within_0.01_to_0.2_eV_a_cell": 1, "some_with_other_sites_or_bonds (which needn't be the next lowest)": [{"r²SCAN+rVV10_energy_above_this_one_eV_a_cell": 0.35, "added_atoms": "1 F bonded to 1 Si; 1 H bonded to 1 C. Broken bonds of the surface's own: 1."}]}, "structure": {"about": "Relaxed in r²SCAN+rVV10, in Cartesian Å, and without its 60 deepest atoms.", "cell": [[10.652, 0.0, 0.0], [-5.326, 9.225, 0.0], [0.0, 0.0, 30.0]], "added": ["F 5.34 6.17 12.86", "H -3.55 9.22 10.02"], "others": ["H -3.55 9.22 13.10", "H 3.03 2.17 12.91", "H 9.92 0.01 12.91", "H -2.29 7.05 12.91", "H 0.00 3.07 12.78", "H -0.01 9.22 12.78", "H 2.62 4.65 12.77", "H 5.38 3.06 12.77", "H 2.63 7.64 12.77", "H 7.97 4.56 12.77", "H 0.05 6.15 12.76", "H 7.97 1.59 12.76", "C -3.55 9.22 11.99", "Si -2.61 7.60 11.56", "Si 10.55 0.00 11.56", "Si 2.72 1.63 11.56", "Si 0.00 3.07 11.29", "Si 0.00 9.22 11.29", "Si 2.65 4.61 11.28", "Si 5.33 3.06 11.28", "Si 7.98 4.61 11.28", "Si 2.66 7.68 11.28", "Si 0.00 6.16 11.28", "Si 7.99 1.54 11.28", "Si 5.33 6.15 11.25", "C 4.47 7.71 10.69", "C -3.55 6.19 10.69", "C 4.40 1.52 10.68", "C 1.78 3.04 10.68", "C -0.92 7.70 10.68", "C -0.86 1.51 10.68", "C 4.44 4.61 10.68", "C -0.89 4.61 10.67", "C 1.78 9.22 10.67", "C 1.77 6.15 10.64", "C 7.10 3.07 10.64", "Si 1.78 3.06 8.78", "Si 4.42 1.53 8.78", "Si -0.90 7.69 8.78", "Si -0.87 1.53 8.78", "Si -3.54 6.17 8.78", "Si 4.45 7.70 8.78", "Si -0.89 4.61 8.78", "Si 7.10 0.00 8.78", "Si 4.44 4.61 8.78", "Si 1.78 6.15 8.76", "Si 7.10 3.07 8.76", "Si -3.55 9.22 8.58", "C 5.33 6.15 8.15", "C 0.00 3.07 8.15", "C -0.01 9.22 8.15", "C 2.66 4.60 8.14", "C 5.32 3.07 8.14", "C -2.66 4.62 8.14", "C 2.67 7.69 8.14", "C -0.01 6.15 8.14", "C 8.00 1.53 8.14", "C -2.65 7.67 8.09", "C 5.31 9.22 8.09", "C 2.67 1.55 8.09"]}, "beyond_DFT": {"method": "The RPA is exact exchange and the random-phase approximation's correlation on PBEsol's orbitals, in our DFT code, as single points without spin on the r²SCAN+rVV10 structures, and rSE adds renormalised single excitations. The slabs have one shifted k-point, or 2×2 where that needed a large correction, and 10 Å or more of vacuum, and the response a cutoff of 200 eV, with our DFT code's own corrections for the mesh and that cutoff. A 2×2 mesh moved three such energies by at most 2%, and six with large corrections by 1 to 22% (about 0.02 eV at most). 400 eV moved three on Si(100) by about 1%. These values haven't been checked against measurements.", "k_mesh": "1×1", "reaction": "HF(g) → HF(surface, split or whole)", "mean_from_the_starting_surface_eV": {"RPA": 0.21, "RPA+rSE": -0.08}}, "run_times": ["r²SCAN+rVV10 relaxation of the starting surface in our DFT code, with other functionals' single points (120 atoms): 1,669 s on 16 vCPUs (Intel Xeon).", "r²SCAN+rVV10 relaxations of a gas in our DFT code, with other functionals' single points, 3 runs (2 atoms): 476 to 1,851 s each on 8 vCPUs (AMD EPYC).", "relaxations with the treatment undone, on the learned potential PET-MAD-S (1.6): 23 s on 16 vCPUs (AMD EPYC 9755).", "r²SCAN+rVV10 relaxations of the surfaces that products leave behind, in our DFT code, with other functionals' single points, 4 runs (118 to 120 atoms): 731 to 6,306 s each on 16 vCPUs (AMD EPYC, Intel Xeon).", "HSE06 single points in our DFT code, from r²SCAN+rVV10's states (120 atoms): 1,717 s on 32 vCPUs (Intel Xeon).", "HSE06 single points in our DFT code, from r²SCAN+rVV10's states, 3 runs (118 to 122 atoms): 36 to 56 s each on one H100.", "basin hopping on the learned potentials PET-MAD-XS and PET-MAD-S (1.6), 3 runs (122 atoms): 977 to 1,449 s each on 16 vCPUs (AMD EPYC, Intel Xeon).", "r²SCAN+rVV10 relaxations of a coverage's candidates in our DFT code, with other functionals' single points (122 atoms): 1,341 s on 16 vCPUs (Intel Xeon).", "relaxations with a learned potential, and not DFT (122 atoms): 1 s on one shared H100.", "the RPA on PBEsol's orbitals, in our DFT code, 2 runs (120 to 122 atoms): 32 to 33 s each on one H100.", "the RPA on PBEsol's orbitals, in our DFT code (2 atoms): 10 s on one H200."]}